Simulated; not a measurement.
{"material": "Mg₀.₁₈₇₅Zn₀.₈₁₂₅O/ZnO on Mg₀.₁₈₇₅Zn₀.₈₁₂₅O(10−10)", "family": "junctions of wurtzite nitrides and oxides", "design": {"substrate": "Mg0.1875Zn0.8125O", "face": "10-10", "first": "Mg0.1875Zn0.8125O", "second": "ZnO"}, "junction": "Mg₀.₁₈₇₅Zn₀.₈₁₂₅O/ZnO on Mg₀.₁₈₇₅Zn₀.₈₁₂₅O(10−10)", "substrate": "Mg0.1875Zn0.8125O", "face": "10-10", "method": "VASP. Each layer is strained to the substrate's lattice and relaxed in r²SCAN+rVV10. Its band edges are HSE06's, plus the shift that spin–orbit coupling gives the valence edge in r²SCAN. A superlattice of the two, relaxed in r²SCAN, lines them up. An alloy's conduction edge is the centre of its lowest unfolded valley.", "check_against_measurements": {"summary": "Against ten measured wurtzite junctions, all with GaN or ZnO as one side, changes in the barrier for holes were worse than predicting none. That comes from ScAlN on GaN, which missed a second-hand value (Jin et al., 2020, as quoted by Lonergan et al., 2026) by 0.79 eV. Our DFT code gives the same barrier within 0.01, and the cause is unchecked. Scandium was left out of these rules after that was seen. The other nine missed by 0.07 on average, where their measured barriers average only 0.11 and none is over 0.25, so they miss the bar too. Of four barriers for electrons, two came out at about half the measured value, and one at over twice it. Larger barriers are unchecked, and the gaps weren't scored.", "properties": {"barrier for electrons": {"bar": "missed, with only four measured junctions against the six needed, which were 0.18 eV off on barriers that average 0.33", "least_change_taken_as_resolved": "0.35 eV"}, "barrier for holes": {"bar": "missed, with an error in a change of 0.25 eV, or 0.09 without one junction with scandium, where predicting no change has 0.17 and the bar is half of that", "least_change_taken_as_resolved": "0.35 eV"}}, "failed": {"barrier for holes, counting one junction with scandium, which was then left out of the family": "an error in a change of 0.25 eV, against a bar of 0.09 and 0.17 for predicting no change"}}, "limits": "The atoms are at rest and the interfaces abrupt. Each layer is taken as coherent and uniform, whether or not it could be grown so. This method's gaps are mostly too small, by up to about 0.3 eV in cubic III–V compounds, 0.5 in cubic II–VI ones and 0.9 in ZnO, so it can close a narrow gap that is really open. An alloy's small cell can split its top valence bands without any strain, which lifts its valence edge. The small cell also mixes the valleys, so the conduction edge can lie 0.3 eV above the cell's lowest level, and is then uncertain by about 0.1.", "definition": "A barrier is the step in energy that a carrier meets in passing from the first layer into the second, as the mean of the superlattice's two interfaces. For electrons it is the second layer's conduction edge less the first's, and for holes the first layer's valence edge less the second's.", "barriers_eV": {"HSE06": {"electrons": -0.231, "holes": -0.143}, "HSE06 with spin–orbit coupling": {"electrons": -0.231, "holes": -0.142}}, "alignment_as_calculated": "of type I, with both carriers in the second layer, though its smaller barrier is near enough to zero for the method's error to change the type", "first_layer": {"material": "Mg0.1875Zn0.8125O", "cell": "one special quasirandom structure of 32 atoms", "unstrained_a_by_Vegards_law_A": 3.229, "mean_strain_in_plane_percent": 0.0, "strain_along_growth_axis_percent": 0.05, "mean_tensile_stress_in_plane_GPa": 0.2, "mean_bond_lengths_A": {"Mg–O": 1.96, "Zn–O": 1.973}, "band_gap_eV": {"HSE06": 2.866, "HSE06 with spin–orbit coupling": 2.846}, "HSE06_valleys_above_conduction_edge_eV": {"Γ": [0.0], "U": [4.61, 4.59, 4.61], "M": [5.2, 5.17, 5.2], "K": [6.38]}, "r2SCAN_splitting_of_top_two_valence_bands_by_strain_and_the_cells_low_symmetry_eV": 0.035, "structure_before_relaxing": {"cell_A": [[10.422, 0.0, 0.0], [0.0, 6.458, 0.0], [0.0, -3.229, 5.593]], "symbols": ["Mg", "O", "Zn", "O", "Zn", "O", "Zn", "O", "Mg", "O", "Zn", "O", "Zn", "O", "Mg", "O", "Zn", "O", "Zn", "O", "Zn", "O", "Zn", "O", "Zn", "O", "Zn", "O", "Zn", "O", "Zn", "O"], "positions_A": [[1.303, 0.0, 1.864], [3.257, 0.0, 1.864], [3.908, 1.614, 0.932], [0.651, 1.614, 0.932], [1.303, -1.614, 4.661], [3.257, -1.614, 4.661], [3.908, 0.0, 3.729], [0.651, 0.0, 3.729], [1.303, 3.229, 1.864], [3.257, 3.229, 1.864], [3.908, 4.844, 0.932], [0.651, 4.844, 0.932], [1.303, 1.614, 4.661], [3.257, 1.614, 4.661], [3.908, 3.229, 3.729], [0.651, 3.229, 3.729], [6.514, 0.0, 1.864], [8.468, 0.0, 1.864], [9.119, 1.614, 0.932], [5.862, 1.614, 0.932], [6.514, -1.614, 4.661], [8.468, -1.614, 4.661], [9.119, 0.0, 3.729], [5.862, 0.0, 3.729], [6.514, 3.229, 1.864], [8.468, 3.229, 1.864], [9.119, 4.844, 0.932], [5.862, 4.844, 0.932], [6.514, 1.614, 4.661], [8.468, 1.614, 4.661], [9.119, 3.229, 3.729], [5.862, 3.229, 3.729]]}, "structure_after_relaxing": {"cell_A": [[10.422, 0.0, 0.0], [0.0, 6.458, 0.0], [0.0, -3.229, 5.596]], "symbols": ["Mg", "O", "Zn", "O", "Zn", "O", "Zn", "O", "Mg", "O", "Zn", "O", "Zn", "O", "Mg", "O", "Zn", "O", "Zn", "O", "Zn", "O", "Zn", "O", "Zn", "O", "Zn", "O", "Zn", "O", "Zn", "O"], "positions_A": [[1.277, 0.0, 1.862], [3.25, -0.0, 1.867], [3.896, 1.626, 0.942], [0.667, 1.614, 0.946], [1.29, -1.608, 4.681], [3.274, -1.62, 4.667], [3.892, -0.0, 3.735], [0.668, 0.0, 3.725], [1.273, 3.229, 1.858], [3.243, 3.229, 1.882], [3.896, 4.832, 0.942], [0.667, 4.844, 0.947], [1.29, 1.608, 4.681], [3.274, 1.62, 4.667], [3.885, 3.229, 3.732], [0.683, 3.229, 3.728], [6.505, 0.0, 1.859], [8.487, 0.0, 1.859], [9.113, 1.613, 0.917], [5.877, 1.618, 0.929], [6.501, -1.62, 4.654], [8.478, -1.617, 4.654], [9.112, -0.0, 3.73], [5.875, 0.0, 3.724], [6.515, 3.229, 1.869], [8.495, 3.229, 1.862], [9.113, 4.845, 0.917], [5.877, 4.84, 0.929], [6.501, 1.62, 4.654], [8.478, 1.617, 4.654], [9.125, 3.229, 3.732], [5.853, 3.229, 3.724]]}}, "second_layer": {"material": "ZnO", "cell": "four atoms", "unstrained_a_by_Vegards_law_A": 3.228, "mean_strain_in_plane_percent": -0.01, "strain_along_growth_axis_percent": 0.03, "mean_tensile_stress_in_plane_GPa": -0.0, "mean_bond_lengths_A": {"Zn–O": 1.97}, "band_gap_eV": {"HSE06": 2.492, "HSE06 with spin–orbit coupling": 2.472}, "HSE06_valleys_above_conduction_edge_eV": {"Γ": [0.0], "U": [4.82, 4.82, 4.82], "M": [5.34, 5.34, 5.34], "K": [6.87]}, "r2SCAN_splitting_of_top_two_valence_bands_eV": 0.036, "structure_before_relaxing": {"cell_A": [[5.211, 0.0, 0.0], [0.0, 3.229, 0.0], [0.0, -1.614, 2.796]], "symbols": ["Zn", "O", "Zn", "O"], "positions_A": [[1.303, 0.0, 1.864], [3.257, 0.0, 1.864], [3.908, 1.614, 0.932], [0.651, 1.614, 0.932]]}, "structure_after_relaxing": {"cell_A": [[5.211, 0.0, 0.0], [0.0, 3.229, 0.0], [0.0, -1.614, 2.796]], "symbols": ["Zn", "O", "Zn", "O"], "positions_A": [[1.292, 0.0, 1.864], [3.268, -0.0, 1.864], [3.898, 1.614, 0.932], [0.662, 1.614, 0.932]]}}, "superlattice_before_relaxing": {"cell_A": [[10.422, 0.0, 0.0], [0.0, 6.458, 0.0], [0.0, 0.0, 22.377]], "symbols": ["Mg", "O", "Zn", "O", "Zn", "O", "Zn", "O", "Mg", "O", "Zn", "O", "Zn", "O", "Mg", "O", "Zn", "O", "Zn", "O", "Zn", "O", "Zn", "O", "Zn", "O", "Zn", "O", "Zn", "O", "Zn", "O", "Mg", "O", "Zn", "O", "Zn", "O", "Zn", "O", "Mg", "O", "Zn", "O", "Zn", "O", "Mg", "O", "Zn", "O", "Zn", "O", "Zn", "O", "Zn", "O", "Zn", "O", "Zn", "O", "Zn", "O", "Zn", "O", "Zn", "O", "Zn", "O", "Zn", "O", "Zn", "O", "Zn", "O", "Zn", "O", "Zn", "O", "Zn", "O", "Zn", "O", "Zn", "O", "Zn", "O", "Zn", "O", "Zn", "O", "Zn", "O", "Zn", "O", "Zn", "O", "Zn", "O", "Zn", "O", "Zn", "O", "Zn", "O", "Zn", "O", "Zn", "O", "Zn", "O", "Zn", "O", "Zn", "O", "Zn", "O", "Zn", "O", "Zn", "O", "Zn", "O", "Zn", "O", "Zn", "O", "Zn", "O"], "positions_A": [[1.277, 0.0, 1.862], [3.25, 6.458, 1.867], [3.896, 1.626, 0.942], [0.667, 1.614, 0.946], [1.29, 4.85, 4.681], [3.274, 4.838, 4.667], [3.892, 6.458, 3.735], [0.668, 0.0, 3.725], [1.273, 3.229, 1.858], [3.243, 3.229, 1.882], [3.896, 4.832, 0.942], [0.667, 4.844, 0.947], [1.29, 1.608, 4.681], [3.274, 1.62, 4.667], [3.885, 3.229, 3.732], [0.683, 3.229, 3.728], [6.505, 0.0, 1.859], [8.487, 0.0, 1.859], [9.113, 1.613, 0.917], [5.877, 1.618, 0.929], [6.501, 4.838, 4.654], [8.478, 4.841, 4.654], [9.112, 6.458, 3.73], [5.875, 0.0, 3.724], [6.515, 3.229, 1.869], [8.495, 3.229, 1.862], [9.113, 4.845, 0.917], [5.877, 4.84, 0.929], [6.501, 1.62, 4.654], [8.478, 1.617, 4.654], [9.125, 3.229, 3.732], [5.853, 3.229, 3.724], [1.277, 3.229, 7.458], [3.25, 3.229, 7.463], [3.896, 4.855, 6.538], [0.667, 4.843, 6.542], [1.29, 1.621, 10.277], [3.274, 1.609, 10.262], [3.892, 3.229, 9.331], [0.668, 3.229, 9.321], [1.273, 0.0, 7.454], [3.243, 6.458, 7.478], [3.896, 1.603, 6.538], [0.667, 1.615, 6.542], [1.29, 4.837, 10.277], [3.274, 4.849, 10.262], [3.885, 6.458, 9.328], [0.683, 0.0, 9.324], [6.505, 3.229, 7.454], [8.487, 3.229, 7.455], [9.113, 4.842, 6.513], [5.877, 4.847, 6.525], [6.501, 1.609, 10.25], [8.478, 1.612, 10.249], [9.112, 3.229, 9.325], [5.875, 3.229, 9.319], [6.515, 0.0, 7.465], [8.495, 0.0, 7.458], [9.113, 1.616, 6.513], [5.877, 1.611, 6.525], [6.501, 4.849, 10.25], [8.478, 4.846, 10.249], [9.125, 6.458, 9.328], [5.853, 0.0, 9.319], [1.292, 0.0, 13.055], [3.268, -0.0, 13.055], [3.898, 1.614, 12.124], [0.662, 1.614, 12.123], [1.292, 4.844, 15.852], [3.268, 4.844, 15.852], [3.898, 6.458, 14.92], [0.662, -0.0, 14.92], [1.292, 3.229, 18.648], [3.268, 3.229, 18.648], [3.898, 4.843, 17.716], [0.662, 4.844, 17.716], [1.292, 1.615, 21.444], [3.268, 1.614, 21.444], [3.898, 3.229, 20.513], [0.662, 3.229, 20.513], [1.292, 3.229, 13.055], [3.268, 3.229, 13.055], [3.898, 4.843, 12.124], [0.662, 4.844, 12.123], [1.292, 1.615, 15.852], [3.268, 1.614, 15.852], [3.898, 3.229, 14.92], [0.662, 3.229, 14.92], [1.292, 0.0, 18.648], [3.268, -0.0, 18.648], [3.898, 1.614, 17.716], [0.662, 1.614, 17.716], [1.292, 4.844, 21.444], [3.268, 4.844, 21.444], [3.898, 6.458, 20.513], [0.662, -0.0, 20.513], [6.503, 0.0, 13.055], [8.479, -0.0, 13.055], [9.109, 1.614, 12.124], [5.873, 1.614, 12.123], [6.503, 4.844, 15.852], [8.479, 4.844, 15.852], [9.109, 6.458, 14.92], [5.873, -0.0, 14.92], [6.503, 3.229, 18.648], [8.479, 3.229, 18.648], [9.109, 4.843, 17.716], [5.873, 4.844, 17.716], [6.503, 1.615, 21.444], [8.479, 1.614, 21.444], [9.109, 3.229, 20.513], [5.873, 3.229, 20.513], [6.503, 3.229, 13.055], [8.479, 3.229, 13.055], [9.109, 4.843, 12.124], [5.873, 4.844, 12.123], [6.503, 1.615, 15.852], [8.479, 1.614, 15.852], [9.109, 3.229, 14.92], [5.873, 3.229, 14.92], [6.503, 0.0, 18.648], [8.479, -0.0, 18.648], [9.109, 1.614, 17.716], [5.873, 1.614, 17.716], [6.503, 4.844, 21.444], [8.479, 4.844, 21.444], [9.109, 6.458, 20.513], [5.873, -0.0, 20.513]]}, "superlattice_after_relaxing": {"cell_A": [[10.422, 0.0, 0.0], [0.0, 6.458, 0.0], [0.0, 0.0, 22.377]], "symbols": ["Mg", "O", "Zn", "O", "Zn", "O", "Zn", "O", "Mg", "O", "Zn", "O", "Zn", "O", "Mg", "O", "Zn", "O", "Zn", "O", "Zn", "O", "Zn", "O", "Zn", "O", "Zn", "O", "Zn", "O", "Zn", "O", "Mg", "O", "Zn", "O", "Zn", "O", "Zn", "O", "Mg", "O", "Zn", "O", "Zn", "O", "Mg", "O", "Zn", "O", "Zn", "O", "Zn", "O", "Zn", "O", "Zn", "O", "Zn", "O", "Zn", "O", "Zn", "O", "Zn", "O", "Zn", "O", "Zn", "O", "Zn", "O", "Zn", "O", "Zn", "O", "Zn", "O", "Zn", "O", "Zn", "O", "Zn", "O", "Zn", "O", "Zn", "O", "Zn", "O", "Zn", "O", "Zn", "O", "Zn", "O", "Zn", "O", "Zn", "O", "Zn", "O", "Zn", "O", "Zn", "O", "Zn", "O", "Zn", "O", "Zn", "O", "Zn", "O", "Zn", "O", "Zn", "O", "Zn", "O", "Zn", "O", "Zn", "O", "Zn", "O", "Zn", "O"], "positions_A": [[1.28, -0.0, 1.856], [3.245, 6.458, 1.87], [3.894, 1.623, 0.949], [0.671, 1.613, 0.946], [1.287, 4.849, 4.672], [3.271, 4.834, 4.66], [3.889, 6.458, 3.736], [0.669, -0.0, 3.716], [1.278, 3.229, 1.848], [3.243, 3.229, 1.886], [3.894, 4.836, 0.949], [0.671, 4.845, 0.947], [1.287, 1.609, 4.672], [3.271, 1.624, 4.66], [3.888, 3.229, 3.732], [0.682, 3.229, 3.714], [6.505, -0.0, 1.872], [8.485, 0.0, 1.865], [9.116, 1.614, 0.924], [5.872, 1.617, 0.943], [6.502, 4.837, 4.663], [8.479, 4.842, 4.659], [9.113, 6.458, 3.732], [5.872, -0.0, 3.735], [6.511, 3.229, 1.88], [8.489, 3.229, 1.866], [9.116, 4.845, 0.924], [5.872, 4.841, 0.943], [6.501, 1.62, 4.663], [8.479, 1.617, 4.659], [9.124, 3.229, 3.733], [5.85, 3.229, 3.733], [1.281, 3.229, 7.447], [3.247, 3.229, 7.455], [3.892, 4.856, 6.532], [0.671, 4.842, 6.537], [1.292, 1.621, 10.261], [3.273, 1.605, 10.246], [3.891, 3.229, 9.321], [0.67, 3.229, 9.307], [1.278, -0.0, 7.441], [3.242, 6.458, 7.474], [3.892, 1.603, 6.532], [0.671, 1.616, 6.537], [1.292, 4.837, 10.261], [3.273, 4.853, 10.246], [3.889, 6.458, 9.318], [0.685, -0.0, 9.308], [6.504, 3.229, 7.461], [8.485, 3.229, 7.458], [9.115, 4.842, 6.519], [5.873, 4.845, 6.531], [6.504, 1.607, 10.25], [8.481, 1.612, 10.253], [9.114, 3.229, 9.327], [5.873, 3.229, 9.325], [6.512, -0.0, 7.466], [8.491, 0.0, 7.46], [9.115, 1.616, 6.519], [5.873, 1.613, 6.531], [6.504, 4.85, 10.25], [8.481, 4.846, 10.253], [9.127, 6.458, 9.328], [5.851, -0.0, 9.32], [1.294, -0.0, 13.056], [3.27, 0.0, 13.048], [3.896, 1.619, 12.112], [0.662, 1.615, 12.122], [1.293, 4.844, 15.855], [3.269, 4.844, 15.85], [3.898, 6.458, 14.914], [0.663, -0.0, 14.92], [1.294, 3.229, 18.654], [3.269, 3.229, 18.651], [3.898, 4.844, 17.717], [0.663, 4.843, 17.72], [1.289, 1.614, 21.455], [3.268, 1.615, 21.454], [3.897, 3.229, 20.518], [0.662, 3.229, 20.518], [1.293, 3.229, 13.058], [3.267, 3.229, 13.053], [3.896, 4.839, 12.112], [0.662, 4.843, 12.122], [1.293, 1.614, 15.855], [3.269, 1.614, 15.85], [3.899, 3.229, 14.917], [0.662, 3.229, 14.922], [1.294, -0.0, 18.653], [3.27, 0.0, 18.653], [3.898, 1.614, 17.717], [0.663, 1.614, 17.72], [1.289, 4.844, 21.455], [3.268, 4.843, 21.454], [3.897, 6.458, 20.521], [0.662, -0.0, 20.517], [6.502, -0.0, 13.054], [8.478, 0.0, 13.051], [9.107, 1.614, 12.119], [5.874, 1.614, 12.118], [6.503, 4.843, 15.854], [8.479, 4.844, 15.848], [9.109, 6.458, 14.916], [5.874, -0.0, 14.92], [6.503, 3.229, 18.653], [8.479, 3.229, 18.646], [9.109, 4.844, 17.713], [5.874, 4.843, 17.719], [6.5, 1.615, 21.454], [8.477, 1.615, 21.443], [9.108, 3.229, 20.509], [5.873, 3.229, 20.518], [6.502, 3.229, 13.052], [8.479, 3.229, 13.051], [9.107, 4.844, 12.119], [5.874, 4.844, 12.118], [6.503, 1.614, 15.854], [8.479, 1.615, 15.848], [9.109, 3.229, 14.916], [5.874, 3.229, 14.919], [6.503, -0.0, 18.654], [8.479, 0.0, 18.646], [9.109, 1.615, 17.713], [5.874, 1.614, 17.719], [6.5, 4.843, 21.454], [8.477, 4.844, 21.443], [9.108, 6.458, 20.509], [5.874, -0.0, 20.519]]}, "run_times": ["r²SCAN+rVV10 relaxation of a strained layer in VASP, 2 runs (4 to 32 atoms): 163 to 2,280 s each on 16 vCPUs (AMD EPYC, Intel Xeon).", "r²SCAN and HSE06 levels of a strained layer in VASP, 2 runs (4 to 32 atoms): 423 to 4,278 s each on 16 vCPUs (AMD EPYC).", "r²SCAN levels of a strained layer, without and with spin–orbit coupling, in VASP, 2 runs (4 to 32 atoms): 72 to 1,447 s each on 16 vCPUs (AMD EPYC).", "r²SCAN relaxation of the superlattice in VASP (128 atoms): 1,879 s on 60 vCPUs (AMD EPYC)."]}